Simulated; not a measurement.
{"formula": "FeTe2", "space_group": "Pnnm", "property": "Seebeck coefficient against doping and temperature", "of": {"carriers": "electrons"}, "method": {"name": "Boltzmann equation at a constant relaxation time, on HSE06's bands with spin–orbit coupling", "program": "The DFT code and BoltzTraP2 26.3.1", "known_error": "In our tests on 16 doped crystals with gaps under 1 eV in r²SCAN, it missed 66 measured coefficients by 20 μV/K in the median, and nine in ten by under 70. Our tests had bands that were fitted to HSE06's levels at fewer k-points."}, "notes": ["Each mass is that of one parabolic band with as many electrons and the same conductivity or Seebeck coefficient. Those are of the electrons alone, and count the undoped crystal's own among them.", "The values without an axis are for grains of all orientations side by side.", "While one sign of carrier conducts, the coefficient depends on how the relaxation time changes with energy, and not on its length. The second set of values has scattering in proportion to the density of states, which in doped crystals missed measurements by more, nearly always falling short, and sometimes had the wrong sign.", "Doping only moves the Fermi level in the static crystal's bands, which is crude at 10²¹ per cm³. Phonon drag and polarons are left out, and whether the crystal can be so doped or so heated isn't calculated."], "caution": "Some of these results are doubtful; see the notes after them.", "structure": {"cell": {"a": 5.246, "b": 6.246, "c": 3.88}, "sites": [["Fe", "2a", 0, 0, 0], ["Te", "4g", 0.2241, 0.363, 0]], "relaxed_in": "r²SCAN", "starting_structure": "a calculated one from the Materials Project"}, "values": {"net_doping_per_cm3": [1e+18, 1e+19, 1e+20, 1e+21], "seebeck_coefficient_microvolt_per_K": {"300 K": [-598, -402, -227, -122], "600 K": [-765, -568, -374, -204], "900 K": [-556, -631, -437, -248]}, "seebeck_coefficient_with_scattering_by_density_of_states_microvolt_per_K": {"300 K": [-479, -284, -111, -13], "600 K": [-625, -428, -236, -86], "900 K": [369, -477, -324, -153]}, "seebeck_coefficient_by_axis_microvolt_per_K": {"a": {"300 K": [-632, -436, -262, -157], "600 K": [-809, -611, -416, -237], "900 K": [-669, -660, -465, -271]}, "b": {"300 K": [-595, -400, -222, -108], "600 K": [-752, -554, -360, -192], "900 K": [-619, -624, -430, -242]}, "c": {"300 K": [-585, -390, -214, -109], "600 K": [-745, -547, -353, -186], "900 K": [-417, -608, -417, -228]}}, "conductivity_over_relaxation_time_1e18_per_ohm_m_s": {"300 K": [0.033, 0.33, 3.0, 21], "600 K": [0.021, 0.21, 2.0, 18], "900 K": [0.021, 0.17, 1.6, 15]}, "conductivity_over_relaxation_time_by_axis_1e18_per_ohm_m_s": {"a": {"300 K": [0.02, 0.2, 1.9, 17], "600 K": [0.018, 0.18, 1.8, 18], "900 K": [0.02, 0.17, 1.7, 17]}, "b": {"300 K": [0.035, 0.34, 3.1, 20], "600 K": [0.02, 0.2, 2.0, 17], "900 K": [0.018, 0.15, 1.5, 14]}, "c": {"300 K": [0.044, 0.44, 3.9, 24], "600 K": [0.025, 0.24, 2.4, 20], "900 K": [0.024, 0.18, 1.7, 16]}}, "undoped_seebeck_coefficient_microvolt_per_K": {"600 K": 519, "900 K": 373}, "undoped_seebeck_coefficient_with_scattering_by_density_of_states_microvolt_per_K": {"600 K": 904, "900 K": 610}, "undoped_seebeck_coefficient_by_axis_microvolt_per_K": {"a": {"600 K": 408, "900 K": 224}, "b": {"600 K": 333, "900 K": 280}, "c": {"600 K": 652, "900 K": 482}}, "undoped_conductivity_over_relaxation_time_1e18_per_ohm_m_s": {"600 K": 0.00028, "900 K": 0.019}, "undoped_conductivity_over_relaxation_time_by_axis_1e18_per_ohm_m_s": {"a": {"600 K": 0.0002, "900 K": 0.014}, "b": {"600 K": 0.0002, "900 K": 0.014}, "c": {"600 K": 0.00045, "900 K": 0.03}}, "undoped_carriers_of_each_sign_per_cm3": {"600 K": 2900000000000000.0, "900 K": 2.3e+17}, "fermi_level_above_the_conduction_band_bottom_eV": {"300 K": [-0.1, -0.04, 0.02, 0.11], "600 K": [-0.3, -0.18, -0.06, 0.07], "900 K": [-0.53, -0.36, -0.18, 0.01]}, "conductivity_mass_in_electron_masses": {"300 K": [0.85, 0.86, 0.95, 1.4], "600 K": [1.3, 1.3, 1.4, 1.6], "900 K": [1.7, 1.7, 1.7, 1.8]}, "seebeck_mass_in_electron_masses": {"300 K": [2.2, 2.3, 2.6, 4.6], "600 K": [4.1, 4.1, 4.2, 5.0], "900 K": [4.6, 4.6, 4.6, 4.8]}, "highest_power_factor_over_relaxation_time_1e10_W_per_m_K2_s": {"300 K": 31, "600 K": 75, "900 K": 95}, "doping_at_that_power_factor_per_cm3": {"300 K": 1e+21, "600 K": 1e+21, "900 K": 1e+21}, "seebeck_coefficient_at_that_power_factor_microvolt_per_K": {"300 K": -122, "600 K": -204, "900 K": -248}, "gap_of_these_bands_eV": 1.09}, "ground_state": {"method": "r²SCAN", "program": "dft", "energy_above_hull_meV_per_atom": 25, "magnetic_order": "none"}, "notes_on_the_results": {"notes": ["HSE06's levels were calculated at every k-point. A rough fit to them, from r²SCAN's bands, served only to choose the first of those k-points.", "The bands have a gap of 1.09 eV, against a gap of 0.40 eV in r²SCAN with spin–orbit coupling.", "Within 0.3 eV of their bottom, the conduction bands have minima at a point near k = (0, 0.4, 0) (2 valleys), at a point near k = (0, 0, 0.29) (2 valleys, 0.02 eV higher), at the zone-boundary point k = (0, 0.5, 0.5) (one valley, 0.12 eV higher), at a point near k = (0.28, 0.37, 0.24) (8 valleys, 0.14 eV higher) and further off at other points. Here k is in the reciprocal axes of the conventional cell. Valleys with a barrier of under 15 meV between them count as one. Where two bands cross, the interpolation can make the crossing look like a valley.", "The sums count the calculated bands' states within 1.2 eV of the band edges, with BoltzTraP2's limit on the Fermi function's argument (fd._FD_XMAX) set to 60. For the second set, our script finds the mean squared velocity at each energy in bins of 0.005 meV, on up to eight randomly shifted k-meshes.", "BoltzTraP2 interpolated the bands from 474 k-points that symmetry leaves distinct, and misses further points near the edges by about 5 meV. As a check, the sums were repeated with those further points in the interpolation, with other random shifts. That changes the given tables of Seebeck coefficients and conductivities by 3% or less, with a coefficient's size taken as at least 86 μV/K and at most 500.", "The undoped crystal's own electrons and holes change the coefficient by 10 μV/K or more up to 10¹⁸ per cm³ at 900 K, and the second set's often at heavier doping and lower temperature too. Those values hang on the gap, and on giving electrons and holes the same relaxation time.", "The undoped values hang on the gap, and the coefficient above all on the assumption that electrons and holes have the same relaxation time. At 600 K they hold only for a perfect crystal, since a real one's defects can outnumber so few carriers. At 300 K so few carriers cross the gap that they aren't given.", "The highest power factor is sought among the dopings of 10¹⁷ to 10²¹ per cm³ that give the coefficient the carriers' own sign, and leave the Fermi level within 0.5 eV of the gap. At 300, 600 and 900 K it is still rising at one of those limits.", "The remaining notes are on the crystal's structure and ground state.", "In r²SCAN, a gap as narrow as this crystal's is often half the real one, or less."]}, "run_times": {"this_property": ["r²SCAN+SOC single point with band energies, 8 runs (6 atoms, 144 k-points): from 12 s (bands at 60 k-points) to 29 s (bands at 118 k-points) on 16 vCPUs (AMD EPYC), summing to 2.5 min.", "r²SCAN+SOC single point with band energies (6 atoms, 144 k-points, bands at 14 k-points): 2.0 min on 4 vCPUs (Intel Xeon).", "Gaussian-process model of a hybrid's correction to the bands, 5 runs: 1 to 3 s each on 4 vCPUs (AMD EPYC), summing to 10 s.", "HSE06+SOC single point with band energies, 11 runs (6 atoms, 32 k-points, light settings): from 74 s (bands at 17 k-points) to 9.7 min (bands at 168 k-points) on 16 vCPUs, summing to 49 min.", "BoltzTraP2, band interpolation and Boltzmann transport, 2 runs (6 atoms, 7 bands): 36 s (514 irreducible k-points) and 40 s (474 irreducible k-points) on 4 vCPUs (Intel Xeon).", "BoltzTraP2, band interpolation and search for valleys (6 atoms, 7 bands, 474 irreducible k-points): 17 s on 4 vCPUs (Intel Xeon).", "Together these used 14 vCPU-hours."]}}